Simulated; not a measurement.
{"what": "The least recoil energy that knocks Ru off a surface, as in sputtering and in the ion step of plasma atomic layer etching", "surface": "bare RuO₂(110)", "kick": "It's given to the Ru atom, along the outward normal.", "series": "Other records change the material, its ending, the modifier, its coverage, the kicked atoms or the angle.", "method": "Born–Oppenheimer molecular dynamics in plane-wave PAW DFT, with r²SCAN in VASP, a cutoff of 400 eV and no dipole correction. It has a shifted 2×2 mesh, Gaussian smearing of 0.2 eV, whose free energy it follows, and the PAW files O and Ru.", "search": "The kicked atoms are given one common velocity, and the rest start still, at 0 K. Velocity Verlet moves them on VASP's forces, with no thermostat and a time step that keeps each move under about 0.1 Å. As bonds stretch, the electrons are solved again from spin-polarised starts, and a lower state is taken. A trial near the threshold then goes back to about where that state became the lower. The energy that it still gains is added to the outward motion of the kicked atoms and their ligands. A trial ends once the leading atom has turned back, or has come clear, with whatever it carries, by 2.5 Å more than the covalent radii's sum and at least 4 Å, or by 0.8 Å less once it's over the whole slab and pulled by under 0.2 eV/Å. One that does neither in 1.6 ps or 700 steps, or that nears the slab's next image, counts as not leaving. One that is clear counts as leaving if it has energy to spare. That is its kinetic energy along the normal, less the binding that remains and the numerical drift of the total energy, of which a hot molecule, or one with atoms that weren't kicked, is charged only its rise's share. The binding comes from the slab and the fragment calculated apart, each neutral and as it stands. Kicks are tried until one that takes it off and one that doesn't lie within 6%. That assumes that a stronger kick never does less, which can fail where the atom runs into others or can take them with it.", "limits": "This is one site and one direction, and counts only the first flight. What leaves is taken to be neutral, and the electrons stay in their lowest state that was found. Their total spin is free to change, which a real flight may be too quick for, and would then cost more. There are no vibrations, which would spread the threshold, and no spin–orbit coupling, which would lower it for a heavy open-shell atom. It isn't the ion energy at which sputtering begins, since an ion passes on only part of its energy, and that has to be turned outwards.", "check_against_measurements": "Three thresholds in r²SCAN were checked against electron-beam damage. A threshold's largest part is the energy to free an atom, which was checked by 24 elements' cohesive energies, without zero-point or spin–orbit terms. In r²SCAN those are a mean of 0.36 eV (6%) off, and the differences between elements 0.51 eV (25%), of which 94% have the right sign. The three thresholds meet the marks that were set beforehand, and those differences miss theirs, of 20%. Neither check has a surface of this sort, so it's unchecked.", "slab": "Ru₃₆O₇₂, over 118 Å². The slab was cut from the bulk crystal, with 3 trilayers. The lowest is held at the bulk's places. This slab's lowest state is magnetic in r²SCAN+rVV10, and more weakly so in RPBE, which wasn't checked against a measurement. Its lattice is r²SCAN+rVV10's, from our DFT code. Its free atoms were relaxed in r²SCAN in VASP, to a largest force of 0.03 eV/Å.", "threshold_in_r²SCAN": {"no_threshold": "The search was stopped unfinished, for want of computing time. A kick of 11.71 eV took the Ru off, as Ru. The threshold may be much lower."}, "doubts": ["Some of these results are doubtful; see the notes after them."], "the_kicked_atoms": {"about": "In r²SCAN, before the kick. Bonds are judged by distance, up to 1.25 times the covalent radii's sum, but none is counted between a compound's cations, and only one for an H on a non-metal. Bader's charges scatter by about 0.1 e between like atoms.", "kicked_mass_Da": 101.1, "depth_of_the_Ru_under_the_highest_atom_Å": 1.36, "bonds_to_the_rest_Å": {"Ru–O": [1.86, 1.98, 1.98, 1.98, 1.98]}, "Bader_charges_e": {"the_kicked_Ru": 1.6, "mean_of_the_atoms_that_hold_it": {"O": -0.87}}, "the_slab's_moment_μB": 10.36}, "frozen_removal_energy": {"about": "The energy to take the kicked atoms far away with every atom frozen, theirs and the slab's, as single points on the r²SCAN structure. The slab and the free atoms are each neutral, and each the lowest that a few starting spins led to. The other methods start from r²SCAN's electronic states, and only rVV10 has long-range dispersion. Nothing relaxes, so it's more than a desorption energy.", "eV": {"r²SCAN": 10.33, "r²SCAN+rVV10": 10.69, "PBEsol": 11.15, "RPBE": 8.6}, "the_methods": "agree that it costs energy", "spread_eV": 2.55, "spread_%_of_r²SCAN's": 24.6, "moments_in_r²SCAN_μB": {"free Ru": 4, "the slab that is left": 10.25}, "note": "The slab that is left has 5.3 μB in PBEsol and 6.9 μB in RPBE."}, "trials_in_r²SCAN": [{"kick_eV": 11.71, "outcome": "Ru leaves", "after_fs": 156, "steps_calculated": 58, "highest_rise_Å": 4.1, "kinetic_energy_along_the_normal_eV": 1.15, "binding_that_remains_eV": 0.44, "spare_eV": 0.68, "drift_of_the_total_energy_%_of_the_kick": 0.2}, {"kick_eV": 14.76, "outcome": "Ru leaves", "after_fs": 120, "steps_calculated": 50, "highest_rise_Å": 4.42, "kinetic_energy_along_the_normal_eV": 4.15, "binding_that_remains_eV": 0.46, "spare_eV": 3.73, "drift_of_the_total_energy_%_of_the_kick": -0.3}], "the_slowest_flight_that_left": {"about": "In r²SCAN, after the kick of 11.71 eV. The rise, the kinetic energy and the pull are along the normal, for the centre of mass of the kicked atoms with any ligands that hung on them, less any that have broken away. Their moment is that within the PAW spheres, which hold only part of it.", "columns": ["fs", "rise_Å", "kinetic_energy_eV", "the_cell's_potential_energy_eV", "pull_back_eV_per_Å", "moment_μB"], "rows": [[12.82, 0.59, 10.21, 1.43, 2.93, 2.2], [23.33, 1.03, 8.63, 2.69, 4.1, 2.19], [37.4, 1.57, 6.65, 4.25, 3.4, 3.25], [50.71, 2.01, 5.03, 5.68, 3.84, 3.21], [68.61, 2.51, 3.26, 7.27, 2.72, 2.98], [92.61, 3.05, 2.14, 8.89, 1.62, 2.85], [119.61, 3.54, 1.46, 9.33, 1.06, 2.95], [149.61, 4.01, 1.17, 9.13, 0.22, 3.52]], "hardest_pull_eV_per_Å": 4.27, "at_a_rise_of_Å": 1.12, "as_Ru_comes_clear": {"angle_from_the_normal_deg": 0, "kinetic_energy_of_its_sideways_motion_eV": 0.0, "kinetic_energy_of_the_slab_eV": 1.32, "largest_move_of_an_atom_of_the_slab_Å": 0.34}}, "tests_of_the_method": {"The frozen removal energy in r²SCAN on a Γ-centred 3×3 mesh": {"eV": 10.32, "difference_eV": -0.01, "difference_%": -0.1}}, "structure": {"about": "In Å, with atoms counted from 0.", "cell": [[11.253, 0.0, 0.0], [-4.165, 10.454, 0.0], [0.0, 0.0, 22.8]], "symbols": ["O", "O", "O", "O", "O", "O", "Ru", "Ru", "Ru", "Ru", "Ru", "Ru", "Ru", "Ru", "Ru", "Ru", "Ru", "Ru", "O", "O", "O", "O", "O", "O", "O", "O", "O", "O", "O", "O", "O", "O", "O", "O", "O", "O", "O", "O", "O", "O", "O", "O", "Ru", "Ru", "Ru", "Ru", "Ru", "Ru", "Ru", "Ru", "Ru", "Ru", "Ru", "Ru", "O", "O", "O", "O", "O", "O", "O", "O", "O", "O", "O", "O", "O", "O", "O", "O", "O", "O", "O", "O", "O", "O", "O", "O", "Ru", "Ru", "Ru", "Ru", "Ru", "Ru", "Ru", "Ru", "Ru", "Ru", "Ru", "Ru", "O", "O", "O", "O", "O", "O", "O", "O", "O", "O", "O", "O", "O", "O", "O", "O", "O", "O"], "positions": [[6.114, 3.484, 2.0], [8.683, 1.742, 2.0], [3.544, 5.227, 2.0], [0.0, 0.0, 2.0], [-1.594, 8.711, 2.0], [0.975, 6.969, 2.0], [4.341, 0.871, 3.229], [2.747, 9.582, 3.229], [1.772, 2.613, 3.229], [5.316, 7.84, 3.229], [7.886, 6.098, 3.229], [-0.797, 4.356, 3.229], [7.398, 2.613, 3.229], [9.968, 0.871, 3.229], [4.829, 4.356, 3.229], [-2.879, 9.582, 3.229], [-0.31, 7.84, 3.229], [2.26, 6.098, 3.229], [6.316, 1.017, 3.229], [4.721, 9.728, 3.229], [3.746, 2.759, 3.229], [7.29, 7.986, 3.229], [-1.392, 6.244, 3.229], [1.177, 4.501, 3.229], [8.481, 4.21, 3.229], [-0.202, 2.468, 3.229], [5.911, 5.952, 3.229], [2.367, 0.725, 3.229], [0.773, 9.436, 3.229], [3.342, 7.694, 3.229], [6.114, 3.484, 4.457], [8.683, 1.742, 4.457], [3.544, 5.227, 4.457], [0.0, 0.0, 4.457], [-1.594, 8.711, 4.457], [0.975, 6.969, 4.457], [7.887, 6.098, 5.114], [-0.798, 4.356, 5.114], [5.316, 7.84, 5.114], [1.772, 2.614, 5.114], [4.342, 0.871, 5.114], [2.746, 9.583, 5.114], [6.114, 3.484, 6.429], [8.683, 1.742, 6.43], [3.545, 5.227, 6.428], [0.0, 0.0, 6.427], [-1.595, 8.711, 6.43], [0.974, 6.969, 6.429], [-2.083, 5.226, 6.344], [0.486, 3.485, 6.344], [6.602, 6.969, 6.344], [3.058, 1.741, 6.344], [5.626, 0.0, 6.344], [4.031, 8.712, 6.344], [8.088, 3.629, 6.394], [-0.596, 1.888, 6.392], [5.519, 5.372, 6.393], [1.975, 0.145, 6.392], [0.379, 8.856, 6.394], [2.948, 7.114, 6.393], [-0.999, 6.824, 6.394], [1.57, 5.082, 6.393], [7.685, 8.566, 6.393], [4.14, 3.339, 6.393], [6.71, 1.597, 6.395], [5.114, 10.309, 6.393], [7.887, 6.098, 7.591], [-0.798, 4.356, 7.591], [5.317, 7.84, 7.59], [1.772, 2.613, 7.591], [4.343, 0.871, 7.591], [2.746, 9.583, 7.591], [-1.595, 8.712, 8.368], [0.976, 6.969, 8.368], [0.001, 0.0, 8.366], [3.545, 5.227, 8.367], [6.114, 3.486, 8.368], [8.685, 1.742, 8.368], [7.887, 6.099, 9.456], [-0.797, 4.356, 9.455], [5.317, 7.841, 9.455], [1.773, 2.614, 9.455], [4.343, 0.872, 9.455], [2.747, 9.583, 9.455], [-0.309, 7.841, 9.696], [2.26, 6.098, 9.695], [-2.88, 9.583, 9.694], [4.828, 4.357, 9.695], [7.399, 2.614, 9.696], [9.969, 0.871, 9.695], [-1.405, 6.224, 9.656], [1.165, 4.482, 9.654], [7.278, 7.968, 9.654], [3.733, 2.741, 9.654], [6.304, 0.998, 9.656], [4.709, 9.709, 9.654], [0.786, 9.457, 9.656], [3.356, 7.714, 9.656], [2.381, 0.746, 9.656], [5.925, 5.973, 9.656], [8.495, 4.23, 9.656], [-0.188, 2.487, 9.657], [-1.595, 8.713, 10.815], [0.976, 6.97, 10.816], [0.001, 0.001, 10.816], [3.545, 5.228, 10.816], [6.114, 3.486, 10.816], [8.685, 1.743, 10.816]], "held_atoms": [0, 1, 2, 3, 4, 5, 6, 7, 8, 9, 10, 11, 12, 13, 14, 15, 16, 17, 18, 19, 20, 21, 22, 23, 24, 25, 26, 27, 28, 29, 30, 31, 32, 33, 34, 35], "kicked_atoms": [78], "direction_of_the_kick": [0, 0, 1], "moves_of_over_0.2_Å_by_the_end_of_the_trial_at_11.71_eV": {"Ru 78": [0.0, 0.0, 4.1], "Ru 79": [-0.17, 0.12, 0.26], "Ru 80": [0.17, -0.12, 0.26], "O 90": [0.23, 0.06, 0.23], "O 92": [-0.02, 0.23, 0.24], "O 99": [-0.23, -0.06, 0.23], "O 100": [0.03, -0.24, 0.24], "O 102": [0.14, 0.2, 0.16], "O 106": [-0.13, -0.2, 0.16]}}, "notes_on_the_results": {"doubts": ["r²SCAN gives this metal's slab magnetic moments, which the real one probably lacks."]}, "run_times": ["r²SCAN relaxation in VASP (108 atoms): 5,035 s on 32 vCPUs (AMD EPYC).", "single point in VASP (r²SCAN), 6 runs (107 to 108 atoms): 858 to 4,052 s each on 32 vCPUs (AMD EPYC, Intel Xeon).", "single points of a free atom or molecule in VASP, in several spin states (r²SCAN) (1 atoms): 631 s on 16 vCPUs (AMD EPYC).", "a leg of a r²SCAN trajectory in VASP, 13 runs (108 atoms): 4,612 to 17,278 s each on 32 vCPUs (AMD EPYC).", "single points in VASP (r²SCAN, r²SCAN+rVV10, PBEsol, RPBE), 2 runs (107 to 108 atoms): 2,876 to 3,712 s each on 32 vCPUs (AMD EPYC).", "single points of a free atom or molecule in VASP, in several spin states (r²SCAN, r²SCAN+rVV10, PBEsol, RPBE) (1 atoms): 620 s on 16 vCPUs (AMD EPYC).", "r²SCAN single point in VASP, with Bader's charges by critic2 (108 atoms): 970 s on 32 vCPUs (AMD EPYC)."]}